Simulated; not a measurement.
{"formula": "WRu6Al5", "space_group": "Cmmm", "property": "surface energy and work function", "of": {"face": "(0 1 0)", "termination": "Ru2Al2, with WRu2Al at 2.12 Å beneath it as cut"}, "method": {"name": "r²SCAN on a slab", "program": "dft", "known_error": "In our r²SCAN tests, work functions were 0.2 eV too low on average and up to 0.7 (37 faces of 16 crystals), and five elements' mean surface energies within 21% of measurement; compounds' are untested."}, "notes": ["The surface stress is rough: in our test on one face of a metal, it went from 0.8 to 1.9 N/m with the mesh and the thickness.", "The cut breaks 31.3 Ru–Al (2.59 to 2.61 Å), 15.6 Al–Al (2.98 to 3.02 Å) and 15.6 Ru–Ru (3.00 Å) bonds per nm², for the two new faces together.", "The slab is bare and stoichiometric. A learned potential (PET-OMat) chose its cut and starting positions, from which r²SCAN relaxed it. A reconstruction may have been missed, and no other thickness was tried.", "The values leave out spin–orbit coupling."], "values": {"surface_energy_J_per_m2": 2.42, "work_function_eV": 4.7, "tensile_surface_stress_averaged_over_directions_N_per_m": 2.3, "outer_atoms_move_out_from_slab_middle_A": {"Al": -0.03, "Ru": -0.04}}, "structure": {"cell": {"a": 4.251, "b": 12.709, "c": 6.013}, "sites": [["W", "2a", 0, 0, 0], ["Ru", "4l", 0, 0.5, 0.2513], ["Ru", "8n", 0, 0.1666, 0.2513], ["Al", "2d", 0, 0, 0.5], ["Al", "4i", 0, 0.332, 0], ["Al", "4j", 0, 0.3344, 0.5]], "relaxed_in": "r²SCAN", "starting_structure": "a calculated one from the Alexandria database", "slab": {"atoms": 24, "thickness_A": 12.7, "surface_cell": {"a": 4.25, "b": 6.01, "gamma": 90.0}}}, "ground_state": {"method": "r²SCAN", "program": "dft", "energy_above_hull_meV_per_atom": 0, "magnetic_order": "none"}, "run_times": {"this_property": ["The learned potential PET-OMat, first guess at the structure, which DFT may not use (12 atoms): 6 s on 4 vCPUs (AMD EPYC).", "The learned potential PET-OMat, screening and relaxations of candidate slabs, 3 runs (at most 112 atoms): from 38 s (1 face) to 3.0 min (14 faces) on 16 vCPUs (AMD EPYC), summing to 4.5 min.", "r²SCAN relaxation in a fixed cell, 6 runs (cell with vacuum): from 11 s (24 atoms, 54 k-points, 4 steps) to 5.2 min (72 atoms, 20 k-points, 6 steps) on 16 vCPUs, summing to 10 min.", "r²SCAN single point, 12 runs: from 16 s (24 atoms, 715 k-points) to 4.4 min (72 atoms, 42 k-points, cell with vacuum) on 16 vCPUs, summing to 17 min.", "Together these used 8.6 vCPU-hours.", "These runs were for 6 cuts of its faces together."]}}